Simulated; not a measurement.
{"reaction": "[WO₂F(OH)₂(H₂O)]⁻ + H⁺ + e⁻ ⇌ [WOF(OH)₃]⁻ + H₂O", "what": "Reduction of W(VI) with 1 × fluoride, at a net charge of −1, to W(V), with a proton for each electron", "ligand": {"name": "fluoride", "as_a_neutral_molecule": "HF", "SMILES_without_its_movable_protons,_and_with_its_donors_numbered": "[F-:1]"}, "about": "An equilibrium in water at 25 °C and infinite dilution, of the sort that decides what wet etches, cleans and polishes dissolve and keep in solution. A complex here has one central atom, and is given in its lowest form found, with whatever number of bound waters that has. Ions and ligands are crossed to fill series, so many of these species would really precipitate, polymerise or react further, or form too slowly to be seen, and none of that is considered.", "series": ["Reduction of M(VI) with 1 × fluoride, at a net charge of −1, to M(V), with a proton for each electron", "Reduction of W(VI) with 1 × L, at a net charge of −1, to W(V), with a proton for each electron", "Reduction of W(VI) with n × fluoride, at a net charge of −1, to W(V), with a proton for each electron", "Reduction of W(VI) with 1 × fluoride, at a net charge of q, to W(V), with a proton for each electron"], "method": {"solvent": "There are two models of the water, both inside a continuum. The fuller one gives each solute 12 explicit outer waters, beyond any that are bound to its centre. The other has no outer waters. The continuum has no hydrogen bonds, and hydrates small or highly charged ions too weakly, so without outer waters a reaction that neutralises charge is often too favourable by many powers of ten.", "structures": "The learned potential OrbMol-v2, with a cheap continuum and corrections from DFT, searched the number of bound waters, the donors, the protons' places, the shape and the conformation. The lowest forms were then relaxed in B3LYP-D4 by PySCF, in C-PCM water with SMD's radii, with def2-SVP on H to F, def2-TZVP on heavier atoms (less the main groups' f functions), and diffuse functions on N, chalcogens and halogens. They were ranked by their free energy in ωB97M-V, the main method, less 8 kJ/mol for each bound water, which is our estimate of its gain from outer waters. The lowest was given outer waters, as were any close second and any likely form with one or two more bound waters, which may last only among outer ones. The lowest of those was then taken, by that method and the potential's vibrations, or by DFT's own where those were in doubt. It's used in every method. The model with no outer waters uses the form from which that cluster was begun, which needn't be its own lowest. Except under its clusters, a species is described below as it is with no outer waters.", "outer_waters": "The learned potential searched about 250 arrangements of the outer waters on that form, and B3LYP-D4 relaxed the whole of the likeliest cluster in which the solute keeps its protons and ligands. Its vibrations are from one-sided differences of DFT's forces, less the potential's estimate of their anharmonic error. A solute X has the chemical potential of X(H₂O)₁₂, less that of (H₂O)₁₂ at a twelfth of the liquid's concentration. One minimum so stands for the liquid's many arrangements. Bound waters may come off as it relaxes, which leaves more than 12 outer ones, and those further ones are subtracted at water's own chemical potential. The solute's conformation isn't searched again among the waters, so it may keep an inner hydrogen bond that they would really open. A free ligand, or an ion with only water's ligands, usually has the mean of two or three independent searches. Any CCSD(T) value with outer waters is ωB97M-V's, plus what CCSD(T) changes in the reaction without them, in which each proton is for this counted as H₃O⁺ less H₂O. There is none if a species has another form among the waters.", "free_energies": "All methods share the terms for nuclear motion: a rigid rotor with B3LYP-D4's unscaled harmonic vibrations, from differences of its forces, with Grimme's free-rotor entropy for modes under about 100 cm⁻¹. Small imaginary wavenumbers, which waters' nearly free turns often give, count as real. The terms include the spin's multiplicity and the symmetry number, which for a complex and its clusters is that of its donors on the nearest ideal polyhedron, halved if it's chiral and its ligand isn't. A linear complex has the whole molecule's, if that is larger. Other forms, conformers and orbital degeneracy aren't counted. Solutes are at 1 mol/L, and water is the pure liquid.", "stand_ins": "So it searched again, with a closed-shell element standing in for the centre, for the forms and outer waters of [WO₂F(OH)₂(H₂O)]⁻, and for the forms and outer waters of [WOF(OH)₃]⁻. DFT relaxed both results with the real element, and the second was taken if it was clearly lower or a new form.", "energies": "Final energies are single points by PySCF, in the def2-TZVPD basis with density fitting, in SMD's continuum of water at 25 °C, with SMD18's radii for Br and I and at least 2 Å for each metal. Elements past Kr have def2's scalar-relativistic core potentials, and there is no other relativity, no spin–orbit coupling and no counterpoise correction. The second continuum is C-PCM, with 1.2 times the van der Waals radii (1.32 Å for H, and at least 2.4 Å for metals) and no surface tensions. The values in a vacuum are on the same structures. There most ions with two or more negative charges don't bind their last electrons, which only the basis holds in. Open shells are unrestricted. Several fillings of the centre's open shell were tried where its levels lie close.", "water": "With outer waters, a water molecule's chemical potential is the step from (H₂O)₁₂ to (H₂O)₁₃, by the means of about 16 searches of each. Without them, it's that of one molecule in the continuum, at 55.34 mol/L.", "electrons": "The electron is at the standard hydrogen electrode, with H₂ gas at 1 bar calculated in the same method.", "properties": "Charges, spins and Wiberg's bond orders are of ωB97M-V's orbitals in SMD, in intrinsic atomic orbitals that are built on the free atoms' Hartree–Fock orbitals. The frontier levels are that calculation's too, where the lowest empty one is often a diffuse state, and the dipole is about the centre of mass.", "tests": "Of 464 species that were searched again with twice the starts, 13 came out over 14 kJ/mol lower with outer waters, which is 2.5 powers of ten in a constant, and 13 as much higher. The largest fall was 25 kJ/mol. Of 925 searches of outer waters on ions that had several, 1 ended over 25 kJ/mol above their middle one, or the lower of two. Such a stray is left out, but wouldn't be noticed in a complex with a ligand, which nearly always has only one. In 189 reactions with no outer waters, ωB97M-V/def2-QZVPPD was 2.9 kJ/mol from the main method on average (4.2% of their free energies' mean size). In 189 reactions with no outer waters, ωB97M-V by Psi4 was 0.9 kJ/mol from the main method on average (1.3% of their free energies' mean size).", "runs": "The runs below include those on rival forms, whose warnings needn't apply to the forms that are used."}, "results": [{"model": "with 12 outer waters", "equation": "[WO₂F(OH)₂(H₂O)]⁻ + H⁺ + e⁻ ⇌ [WOF(OH)₃]⁻ + H₂O", "known_error": "Against 76 potentials that were measured, or follow from measured constants, ωB97M-V's values with 12 outer waters were 0.20 V off on average (34% of their mean size), with a mean error of +0.12. The other methods' average misses were: PBE0-D3(BJ) 0.19, r²SCAN-D4 0.31, CCSD(T) 0.08 (on 12). Between like-charged cases that differ only in the ion or the ligand, the 104 changes were off by 35% of their measured mean size, and 96% of the 83 of 0.2 V or more had the right sign. Within one oxidation state, the 46 changes were off by 14% of their measured mean size, and 100% of the 35 of 0.2 V or more had the right sign. The check of ωB97M-V, whose marks were 0.3 V, 50% and 85%, was passed. For the 6 with this case's charges, the mean error was +0.17, with a standard deviation of 0.39. Too few have this ion or this ligand to give an error for those.", "scatter": "Independent searches of one solute's outer waters scatter by about 6 kJ/mol, which here is a standard deviation of about 0.08 in the value.", "standard potential against the hydrogen electrode, in V": {"ωB97M-V": -0.55, "PBE0-D3(BJ)": -0.57, "r²SCAN-D4": -0.98}, "agreement": "The 3 methods agree in sign, and span 0.43, or 78% of ωB97M-V's value. They share the structures and the model of the water, whose errors aren't in that spread."}, {"model": "with no outer waters", "equation": "[WO₂F(OH)₂(H₂O)]⁻ + H⁺ + e⁻ ⇌ [WOF(OH)₃]⁻ + H₂O", "known_error": "Against 76 potentials that were measured, or follow from measured constants, ωB97M-V's values with no outer waters were 0.47 V off on average (83% of their mean size), with a mean error of +0.43. The other methods' average misses were: PBE0-D3(BJ) 0.36, r²SCAN-D4 0.27, LC-ωPBE-D3(BJ) 0.44, CCSD(T) 0.29 (on 12). Between like-charged cases that differ only in the ion or the ligand, the 104 changes were off by 29% of their measured mean size, and 99% of the 83 of 0.2 V or more had the right sign. Within one oxidation state, the 46 changes were off by 18% of their measured mean size, and 100% of the 35 of 0.2 V or more had the right sign. The check of ωB97M-V, whose marks were 0.3 V, 50% and 85%, was missed. For the 6 with this case's charges, the mean error was +0.29, with a standard deviation of 0.45. Too few have this ion or this ligand to give an error for those.", "standard potential against the hydrogen electrode, in V": {"ωB97M-V": -0.37, "PBE0-D3(BJ)": -0.41, "r²SCAN-D4": -0.76, "LC-ωPBE-D3(BJ)": -0.27}, "agreement": "The 4 methods agree in sign, and span 0.49, or 132% of ωB97M-V's value. They share the structures and the model of the water, whose errors aren't in that spread.", "in_another_continuum": {"ωB97M-V in C-PCM": -0.41}}], "change_per_unit_of_pH_V": -0.059, "free_energy's_parts_kJ_per_mol, with H₂ as the reductant": {"ωB97M-V energy in a vacuum": 39.0, "ωB97M-V SMD solvation": -0.3, "B3LYP-D4 nuclear motion, with spin and symmetry": -3.2, "total with no outer waters": 35.5, "ωB97M-V change to the model with outer waters": 17.7, "total with 12 outer waters": 53.2}, "species": [{"species": "[WO₂F(OH)₂(H₂O)]⁻", "spin": "singlet", "coordination_number": 6, "shape": "distorted octahedral", "opposite_each_other": ["F and O", "H₂O and O", "OH and OH"], "bonds_to_the_centre": [{"donor": "F", "B3LYP-D4_lengths_Å": [2.038], "ωB97M-V_bond_orders": [0.42]}, {"donor": "O", "B3LYP-D4_lengths_Å": [1.745, 1.75], "ωB97M-V_bond_orders": [1.59, 1.6]}, {"donor": "OH", "B3LYP-D4_lengths_Å": [1.962, 1.963], "ωB97M-V_bond_orders": [0.71, 0.71]}, {"donor": "H₂O", "B3LYP-D4_lengths_Å": [2.478], "ωB97M-V_bond_orders": [0.15]}], "ωB97M-V_charges_e": {"W": 2.09, "F": -0.68, "O, on average": -0.78, "OH, on average": -0.48, "H₂O": 0.1}, "most_positive_proton": {"on": "O", "ωB97M-V_charge_e": 0.424, "B3LYP-D4_bond_length_Å": 0.971}, "ωB97M-V_levels_eV": {"highest filled": -10.412, "lowest empty": 0.855}, "ωB97M-V_dipole_D": 8.61, "ωB97M-V_SMD_solvation_energy_kJ_per_mol": -317.7, "B3LYP-D4_zero_point_energy_kJ_per_mol": 153.3, "symmetry_number": 1, "searched": {"relaxations by the learned potential": 528, "constitutions ranked by DFT": 26, "forms that DFT began to relax": 15}, "other_forms": [{"form": "[WO₂F(OH)₂]⁻", "spin": "singlet", "shape": "square pyramidal", "donors": {"F": 1, "O": 2, "OH": 2}, "free_energy_above_it_with_no_outer_waters_kJ_per_mol": {"ωB97M-V": -3.4, "PBE0-D3(BJ)": -9.1, "r²SCAN-D4": -2.9, "LC-ωPBE-D3(BJ)": -6.7}}, {"form": "[WO₃F]⁻", "spin": "singlet", "shape": "tetrahedral", "donors": {"F": 1, "O": 3}, "free_energy_above_it_with_no_outer_waters_kJ_per_mol": {"ωB97M-V": 5.0, "PBE0-D3(BJ)": -5.7, "r²SCAN-D4": 7.2, "LC-ωPBE-D3(BJ)": 1.6}}], "B3LYP-D4_harmonic_wavenumbers_cm⁻¹": "97 146 160 164 177 214 216 258 283 302 308 333 361 439 441 539 555 591 735 756 866 945 1571 3756 3794 3796 3832", "B3LYP-D4_atoms_Å": "W 0.000 0.000 0.000; F 0.808 -1.214 1.423; O -0.375 1.458 -0.892; O -1.242 0.389 1.468; O -0.862 -1.250 -0.859; O 1.803 -0.187 -0.751; O 1.316 1.566 1.398; H 2.261 1.340 1.409; H -1.178 -0.220 2.219; H 1.042 1.549 2.330; H 2.342 -0.878 -0.335", "its_clusters_with_outer_waters": [{"hydrogen_bonds_given_to_the_outer_waters": 4, "hydrogen_bonds_taken_from_them": 6, "ωB97M-V_charge_on_them_e": -0.06, "B3LYP-D4_bonds_to_the_centre_Å": {"F": [2.057], "O": [1.756, 1.772], "OH": [1.918, 1.94], "H₂O": [2.4]}, "ωB97M-V_chemical_potential_less_that_with_no_outer_waters_kJ_per_mol": -6.2}], "the_first_cluster's_B3LYP-D4_atoms_Å": "W 0.000 0.000 0.000; F 0.040 -1.857 0.885; O 0.324 1.687 -0.434; O -0.973 0.436 1.620; O -1.351 -0.405 -1.046; O 1.442 -0.748 -1.019; O 1.754 0.219 1.624; H 2.670 0.224 1.250; H -0.999 -0.168 2.412; H 1.686 1.070 2.131; H 2.161 -1.343 -0.683; O 1.694 -1.453 3.844; H 2.227 -1.079 4.560; H 1.787 -0.828 3.085; O 1.628 2.527 3.056; H 0.654 2.741 3.027; H 1.859 2.435 3.993; O -2.467 -3.156 2.531; H -2.773 -2.745 1.685; H -3.280 -3.401 2.998; O -0.977 2.988 2.586; H -0.779 3.550 1.802; H -1.066 2.075 2.213; O -1.096 -1.124 3.811; H -0.150 -1.358 3.924; H -1.538 -1.915 3.421; O -3.313 -1.971 0.180; H -3.606 -2.617 -0.480; H -2.624 -1.436 -0.279; O 2.998 2.514 -0.720; H 2.071 2.185 -0.698; H 2.990 3.238 -0.054; O 4.248 0.459 0.520; H 3.892 1.241 0.016; H 4.896 0.817 1.144; O -0.052 4.307 0.281; H 0.846 4.529 0.604; H 0.058 3.396 -0.078; O 3.551 -2.199 -0.117; H 3.133 -2.633 0.665; H 3.953 -1.370 0.212; O 2.000 -3.398 1.835; H 2.106 -2.933 2.688; H 1.230 -2.925 1.442; O 2.599 4.384 1.306; H 2.367 3.786 2.058; H 3.163 5.081 1.672"}, {"species": "[WOF(OH)₃]⁻", "spin": "doublet", "spins_tried": ["doublet"], "ωB97M-V_⟨S²⟩": 0.754, "coordination_number": 5, "shape": "distorted trigonal bipyramidal", "opposite_each_other": ["F and OH"], "bonds_to_the_centre": [{"donor": "F", "B3LYP-D4_lengths_Å": [1.989], "ωB97M-V_bond_orders": [0.53]}, {"donor": "O", "B3LYP-D4_lengths_Å": [1.733], "ωB97M-V_bond_orders": [1.67]}, {"donor": "OH", "B3LYP-D4_lengths_Å": [1.976, 1.976, 1.978], "ωB97M-V_bond_orders": [0.7, 0.7, 0.7]}], "ωB97M-V_charges_e": {"W": 1.96, "F": -0.64, "OH, on average": -0.51, "O": -0.78}, "ωB97M-V_spin_on_the_centre": 0.95, "most_positive_proton": {"on": "O", "ωB97M-V_charge_e": 0.39, "B3LYP-D4_bond_length_Å": 0.97}, "ωB97M-V_levels_eV": {"highest filled": -7.411, "lowest empty": 0.856}, "ωB97M-V_dipole_D": 6.27, "ωB97M-V_SMD_solvation_energy_kJ_per_mol": -287.2, "B3LYP-D4_zero_point_energy_kJ_per_mol": 116.8, "symmetry_number": 1, "searched": {"relaxations by the learned potential": 264, "constitutions ranked by DFT": 12, "forms that DFT began to relax": 14}, "other_forms": [{"form": "[WOF(OH)₃(H₂O)]⁻", "spin": "doublet", "shape": "octahedral", "donors": {"F": 1, "O": 1, "OH": 3, "H₂O": 1}, "free_energy_above_it_with_no_outer_waters_kJ_per_mol": {"ωB97M-V": 7.0, "PBE0-D3(BJ)": 13.1, "r²SCAN-D4": 7.5, "LC-ωPBE-D3(BJ)": 10.2}}], "B3LYP-D4_harmonic_wavenumbers_cm⁻¹": "82 194 210 234 246 254 260 345 390 420 496 551 558 609 747 807 901 932 3760 3763 3768", "B3LYP-D4_atoms_Å": "W 0.000 0.000 0.000; F -1.756 0.900 0.246; O 0.626 1.397 1.250; O 0.417 0.365 -1.642; O -1.109 -1.630 0.139; O 1.538 -1.027 0.701; H 1.496 1.210 1.636; H -0.640 -2.470 0.266; H 1.532 -1.987 0.559", "forms_compared_with_outer_waters": {"about": "Each is from its own search, and as DFT left it. Their free energies are by ωB97M-V and the learned potential's vibrations, and are unsure by about 10 kJ/mol. ", "forms": [{"form": "[WOF(OH)₃]⁻", "spin": "doublet", "shape": "trigonal bipyramidal", "donors": {"F": 1, "OH": 3, "O": 1}, "free_energy_kJ_per_mol": 0}, {"form": "[WOF(OH)₃(H₂O)]⁻", "spin": "doublet", "shape": "octahedral", "donors": {"F": 1, "O": 1, "OH": 3, "H₂O": 1}, "free_energy_kJ_per_mol": 13}]}, "its_clusters_with_outer_waters": [{"hydrogen_bonds_given_to_the_outer_waters": 3, "hydrogen_bonds_taken_from_them": 7, "ωB97M-V_charge_on_them_e": -0.28, "B3LYP-D4_bonds_to_the_centre_Å": {"F": [1.998], "O": [1.726], "OH": [1.966, 1.981, 1.999]}, "ωB97M-V_chemical_potential_less_that_with_no_outer_waters_kJ_per_mol": 2.4}], "the_first_cluster's_B3LYP-D4_atoms_Å": "W 0.000 0.000 0.000; F -1.685 1.074 0.027; O 0.641 1.430 1.188; O 0.490 0.169 -1.646; O -1.238 -1.505 0.355; O 1.413 -1.180 0.780; H 1.575 1.426 1.520; H -0.774 -2.357 0.554; H 1.227 -2.133 0.663; O -0.190 -3.715 3.579; H -1.120 -3.561 3.805; H 0.239 -2.824 3.641; O -3.185 -2.674 -1.105; H -2.537 -2.133 -0.585; H -4.035 -2.548 -0.656; O 1.119 -1.310 3.541; H 0.525 -0.552 3.757; H 1.246 -1.230 2.566; O 3.754 -1.638 4.183; H 2.786 -1.461 4.090; H 4.086 -0.932 4.758; O -0.394 3.943 1.440; H -1.026 3.876 2.171; H -0.039 3.025 1.337; O -1.872 -5.067 -0.604; H -2.439 -5.661 -0.090; H -2.429 -4.270 -0.782; O -2.589 -1.010 2.695; H -2.099 -1.262 1.873; H -2.683 -1.829 3.203; O -0.675 0.803 3.667; H -1.409 0.217 3.373; H -0.283 1.136 2.832; O 4.041 -0.847 1.490; H 4.051 -1.193 2.410; H 3.119 -1.020 1.176; O 0.149 -3.825 0.833; H -0.527 -4.378 0.375; H -0.019 -3.917 1.801; O 3.215 1.688 2.065; H 3.620 0.802 1.882; H 3.231 1.774 3.030; O -4.226 0.502 0.938; H -3.913 -0.075 1.663; H -3.386 0.763 0.510"}], "run_times": ["a search by a learned potential (OrbMol-v2, with a cheap continuum), with single points by B3LYP-D4 in C-PCM water in PySCF, 2 runs (3 to 14 atoms): 18 to 103 s each on 8 vCPUs (AMD EPYC).", "relaxation of the likeliest forms by B3LYP-D4 in C-PCM water, in PySCF, 5 runs (11 to 12 atoms): 104 to 397 s each on 8 vCPUs (AMD EPYC, Intel Xeon).", "a search by a learned potential (OrbMol-v2, with a cheap continuum), with single points and forces by B3LYP-D4 in C-PCM water in PySCF, 2 runs (12 to 14 atoms): 106 to 199 s each on 8 vCPUs (AMD EPYC, Intel Xeon).", "a search by a learned potential (OrbMol-v2, with a cheap continuum and a closed-shell stand-in for the centre), with single points by B3LYP-D4 in C-PCM water in PySCF (14 atoms): 70 s on 8 vCPUs (AMD EPYC).", "a search by a learned potential (OrbMol-v2, with a cheap continuum and a closed-shell stand-in for the centre), with single points and forces by B3LYP-D4 in C-PCM water in PySCF, 2 runs (12 to 14 atoms): 131 to 203 s each on 8 vCPUs (Intel Xeon).", "relaxation of the likeliest forms by B3LYP-D4 in C-PCM water, in PySCF (3 atoms): 17 s on 4 vCPUs (AMD EPYC).", "vibrations by B3LYP-D4 in C-PCM water, in PySCF, 6 runs (2 to 11 atoms): 5 to 481 s each on 4 vCPUs (AMD EPYC, Intel Xeon).", "def2-TZVPD single points in PySCF, in four functionals in SMD water, and in ωB97M-V also in C-PCM and a vacuum, 13 runs (2 to 12 atoms): 5 to 461 s each on 4 vCPUs (AMD EPYC, Intel Xeon).", "a search for forms with more bound waters by a learned potential (OrbMol-v2, with a cheap continuum), with single points by B3LYP-D4 in C-PCM water in PySCF (14 atoms): 33 s on 8 vCPUs (AMD EPYC).", "a search of outer waters by a learned potential (OrbMol-v2, with a cheap continuum), 4 runs (44 to 48 atoms): 564 to 992 s each on 32 vCPUs (AMD EPYC, Intel Xeon).", "relaxation with outer waters by B3LYP-D4 in C-PCM water, in PySCF, 8 runs (44 to 48 atoms): 539 to 1,259 s each on 16 vCPUs (AMD EPYC, Intel Xeon).", "a search of outer waters by a learned potential (OrbMol-v2, with a cheap continuum), with a closed-shell stand-in for the centre, 4 runs (44 to 48 atoms): 698 to 1,176 s each on 32 vCPUs (AMD EPYC, Intel Xeon).", "def2-TZVPD single points in PySCF, in three functionals in SMD water, 4 runs (44 to 48 atoms): 703 to 1,183 s each on 16 vCPUs (AMD EPYC, Intel Xeon).", "vibrations with outer waters by B3LYP-D4 in C-PCM water, in PySCF, 4 runs (45 to 47 atoms): 1,472 to 1,715 s each on 32 vCPUs (AMD EPYC, Intel Xeon).", "vibrations by B3LYP-D4 in C-PCM water, in PySCF (12 atoms): 145 s on 16 vCPUs (Intel Xeon).", "relaxation by B3LYP-D4 in C-PCM water, in PySCF (2 atoms): 17 s on 4 vCPUs (AMD EPYC)."]}